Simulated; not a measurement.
{"formula": "La9Sn3N2", "space_group": "P-3m1", "property": "electric field gradients and quadrupole couplings", "method": {"name": "r²SCAN", "program": "dft", "known_error": "These runs use the DFT code's usual PAW data, as the ground state did."}, "notes": ["The gradients are for atoms at rest. Vzz is the tensor's principal value of largest size. A coupling is the size of eQVzz/h, for the isotope's tabulated quadrupole moment Q (Stone, IAEA, INDC(NDS)-0833, 2021). A site's number counts its element's sites in the structure's order.", "Spin–orbit coupling is left out, which can move the gradients at and beside Sn. In our tests it moved some heavy elements' by next to nothing, and Bi's in Bi₂Se₃ by over half.", "The gradients are those of the magnetic state, whose order, uneven filling of the orbitals or slight distortion can give a site a gradient or an asymmetry that the structure's symmetry forbids. Where it makes a site's atoms differ, the largest is given. An NQR line leaves out the hyperfine field of that order, which would split it.", "The remaining notes are on the crystal's structure and ground state.", "r²SCAN can give a metal moments that are too large, or that the real one lacks, and can choose the wrong order."], "caution": "Some of these results are doubtful; see the notes after them.", "structure": {"cell": {"a": 7.23, "c": 8.835}, "sites": [["La", "3e", 0.5, 0, 0], ["La", "6i", 0.1714, 0.8286, 0.331], ["Sn", "1a", 0, 0, 0], ["Sn", "2d", "1/3", "2/3", 0.6656], ["N", "2d", "1/3", "2/3", 0.1678]], "relaxed_in": "r²SCAN", "starting_structure": "a calculated one from the Alexandria database"}, "values": {"sites": {"La1": {"Vzz_1e21_V_per_m2": -25.1, "asymmetry": 0.01, "isotope": "139La", "quadrupole_coupling_size_MHz": 125, "highest_NQR_line_MHz": 26.8}, "La2": {"Vzz_1e21_V_per_m2": -7.97, "asymmetry": 0.01, "isotope": "139La", "quadrupole_coupling_size_MHz": 39.7, "highest_NQR_line_MHz": 8.51}, "Sn1": {"Vzz_1e21_V_per_m2": 2.19, "asymmetry": 0.0}, "Sn2": {"Vzz_1e21_V_per_m2": -1.24, "asymmetry": 0.0}, "N": {"Vzz_1e21_V_per_m2": -0.07, "asymmetry": 0.0, "Vzz_axis": "along c", "isotope": "14N", "quadrupole_coupling_size_MHz": 0.035, "highest_NQR_line_MHz": 0.026}}}, "ground_state": {"method": "r²SCAN", "program": "dft", "energy_above_hull_meV_per_atom": 46, "magnetic_order": "ferromagnetic"}, "notes_on_the_results": {"notes": ["At N, a coarser mesh of k-points changes the gradient by 13%.", "At La1, La2, Sn1 and Sn2, a coarser mesh of k-points may change the gradient by up to a quarter, or by 0.04 × 10²¹ V/m² where it is small."]}, "run_times": {"this_property": ["r²SCAN single point with electric field gradients, 2 runs (14 atoms, 486 k-points, spin-polarised): 96 s to 1.7 min each on 16 vCPUs (Intel Xeon).", "r²SCAN single point with electric field gradients on a coarser k-mesh as a check, 2 runs (14 atoms, 288 k-points, spin-polarised): 3.0 to 3.5 min each on 4 vCPUs (Intel Xeon).", "Together these used 79 vCPU-minutes."]}}